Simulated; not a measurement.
{"formula": "Si", "space_group": "Fd-3m", "property": "a first look at the phonon spectrum and its stability", "method": {"name": "harmonic phonons in a learned potential, starting from the crystal as relaxed in r²SCAN", "program": "the learned potential PET-OMAD", "settings": {"potential": "PET-OMAD"}, "run_in": "PET-OMAD", "by_quantity": ["standard entropy: PET-OMAD, harmonic, on a structure that the potential relaxed and DFT didn't, at 298 K", "heat capacity: PET-OMAD, harmonic, at constant volume, on a structure that the potential relaxed and DFT didn't, at 298 K", "highest phonon at Γ without LO–TO splitting: PET-OMAD, harmonic, on a structure that the potential relaxed and DFT didn't"], "in_general": "The potential, and not DFT, relaxes the crystal. Force constants come from moving each atom in a supercell. A potential has no electric fields or spins, so the LO–TO splitting is missing. In PET-MAD, 14 of 217 non-magnetic crystals known at room temperature have imaginary modes, and nine in ten of the stable ones' entropies lie within 8% of measured ones (CRC Handbook; Robie and Hemingway, 1995). The potential gives the forces, and no DFT is run. Our own scripts relax the crystal, and find the force constants and frequencies at the calculated wavevectors. phonopy interpolates, and the scripts sum over its modes."}, "notes": ["Dispersion: every mode's frequency in cm⁻¹ along three lines from Γ, in the reciprocal axes of the conventional cell, up to the wave that doubles the primitive cell. A point with * is interpolated."], "structure": {"origin_choice": 2, "cell": {"a": 5.444}, "sites": [["Si", "8a", 0.125, 0.125, 0.125]], "relaxed_in": "r²SCAN", "starting_structure": "a measured one from the Crystallography Open Database"}, "values": {"has_no_imaginary_phonon_by_a_learned_potential": true, "lowest_optical_phonon_at_Γ_(negative_if_imaginary)_by_a_learned_potential_in_cm⁻¹": 506, "highest_phonon_at_Γ_without_the_LO_shift_by_a_learned_potential_in_cm⁻¹": 506, "lowest_phonon_among_the_waves_that_double_the_cell_(negative_if_imaginary)_by_a_learned_potential_in_cm⁻¹": 98, "most_imaginary_phonon_(negative_or_0_if_there_is_none)_by_a_learned_potential_in_cm⁻¹": 0, "top_of_the_phonon_spectrum_by_a_learned_potential_in_cm⁻¹": 506, "mean_phonon_frequency_by_a_learned_potential_in_cm⁻¹": 320, "ratio_of_the_lowest_phonon_gap's_upper_edge_to_its_lower_(1_if_there_is_no_gap)_by_a_learned_potential": 1, "zero-point_energy_by_a_learned_potential_in_meV_per_atom": 59.6, "vibrational_entropy_at_298_K_by_a_learned_potential_in_J/(K·mol_of_atoms)": 20.2, "harmonic_heat_capacity_at_298_K_by_a_learned_potential_in_J/(K·mol_of_atoms)": 20.1}, "notes_on_the_results": {"notes": ["Harmonic phonons in the learned potential PET-OMAD, which learned PBEsol, from moving each atom in a supercell at least 18 Å across. The potential itself relaxed the crystal, to 20.05 Å³ per atom, and every value here is for that structure, which DFT didn't relax.", "Stability: no mode is imaginary at the wavevectors that were calculated, and the interpolation finds none between them, though it can miss a weak instability to a uniform strain.", "At Γ the optical modes are at 506 (×3) cm⁻¹. No mode elsewhere is higher.", "On the zone's boundary, where a wave doubles the cell, the lowest mode at each point is 98 cm⁻¹ at L and 133 cm⁻¹ at X. The softest moves the atoms mostly across the wavevector.", "The spectrum has no gap wider than 6 cm⁻¹.", "The mean frequency is 320 cm⁻¹. At 298 K the root-mean-square displacement along one axis is 0.085 Å.", "The zero-point energy is 59.6 meV per atom, and the vibrational free energy, with it, is 32 meV per atom at 298 K, −58 at 600 K and −233 at 1000 K. At 298 K the entropy is 20.2 and the heat capacity at constant volume 20.1 J/(K·mol of atoms), which is 80% of 3R. These leave out anharmonicity, thermal expansion and any part of the electrons or spins.", "Along (ζ, 0, 0), ζ = 0: 0 (×3), 506 (×3); ζ = 1/4*: 74 (×2), 116, 491 (×2), 498; ζ = 1/2: 118 (×2), 231, 463 (×2), 482; ζ = 3/4*: 129 (×2), 323, 448, 450 (×2); ζ = 1: 133 (×2), 399 (×2), 448 (×2).", "Along (ζ, ζ, 0), ζ = 0: as above; ζ = 1/4: 80, 107, 165, 477, 487, 489; ζ = 1/2: 126, 181, 274, 409, 463, 476; ζ = 3/4: 135, 195, 353, 363, 450, 466; ζ = 1: 133 (×2), 399 (×2), 448 (×2).", "Along (ζ, ζ, ζ), ζ = 0: as above; ζ = 1/8*: 53 (×2), 111, 494, 498 (×2); ζ = 1/4*: 84 (×2), 219, 468, 485 (×2); ζ = 3/8*: 95 (×2), 310, 436, 479 (×2); ζ = 1/2: 98 (×2), 367, 400, 478 (×2)."]}, "run_times": {"this_calculation": ["The learned potential PET-OMAD, relaxation, and finite-displacement phonons in a supercell (256 atoms, 12 displacements): 17 s on 4 vCPUs (AMD EPYC).", "phonopy, phonon spectrum and thermal properties from given force constants (2 atoms): 1 s on 4 vCPUs (AMD EPYC).", "phonopy, phonon dispersion from given force constants (2 atoms): 2 s on 4 vCPUs (AMD EPYC).", "Together these used 80 vCPU-seconds."]}}